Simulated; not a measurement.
{"formula": "C6H4Cl2N2O2", "space_group": "P2_1/c", "property": "orbital make-up of the electronic states", "method": {"name": "r²SCAN+rVV10, with Löwdin's projections of the states", "program": "our DFT code", "known_error": "In our tests on 61 crystals, our DFT code and VASP agreed within 0.05 eV on a centre and 1 point on a share nine times in ten, but another choice of orbitals often changes a share by 10 to 60% of itself, and typically moves a centre by 0.1 eV, or by 0.3 for an early metal's d and 0.7 for a metal's p."}, "notes": ["Our DFT code projects the states on free atoms' orbitals, made orthogonal by Löwdin's method, and our own script averages over energy, so counts and shares are approximate.", "A shell's centre is the mean energy of the middle 80% of its filled states, over all its element's atoms, and its marks are the means around their 10% and 90% points. Its count includes its share of the bonds, so a formally empty shell has one too.", "Energies are from the valence-band top, and states are counted down to −12 eV. A shell may have gaps between its marks, so its centre is a mean and needn't be a level. Weight in a distant band can pull a mark far out, and the centre too.", "The shares of the highest filled and the lowest empty state are means over any states that are degenerate with them. Those within 0.3 eV can differ, since a flatter band nearby can outweigh that state.", "The rest of the states lies in shells that aren't named, such as most elements' outer s, or in no orbital, as between the atoms."], "caution": "Some of these results are doubtful; see the notes after them.", "values": {"filled_shells": {"C 2p": {"electrons_per_atom": 2.6, "centre_eV": -5.48, "lower_mark_eV": -9.8, "upper_mark_eV": -1.2}, "H 1s": {"electrons_per_atom": 0.6, "centre_eV": -7.03, "lower_mark_eV": -10.6, "upper_mark_eV": -4.4}, "O 2p": {"electrons_per_atom": 4.4, "centre_eV": -3.95, "lower_mark_eV": -8.7, "upper_mark_eV": -1.8}, "N 2p": {"electrons_per_atom": 2.9, "centre_eV": -6.76, "lower_mark_eV": -9.4, "upper_mark_eV": -1.2}, "Cl 3p": {"electrons_per_atom": 5.0, "centre_eV": -3.62, "lower_mark_eV": -7.0, "upper_mark_eV": -1.8}}, "shares_within_0.3_eV_of_the_valence_band_top_percent": {"C 2p": 51, "N 2p": 30, "Cl 3p": 11, "O 2p": 7, "the rest": 1}, "shares_within_0.3_eV_of_the_conduction_band_bottom_percent": {"O 2p": 35, "N 2p": 30, "C 2p": 29, "Cl 3p": 2, "the rest": 3}, "shares_of_the_highest_filled_state_percent": {"C 2p": 50, "N 2p": 35, "O 2p": 8, "Cl 3p": 6, "the rest": 1}, "shares_of_the_lowest_empty_state_percent": {"O 2p": 36, "N 2p": 30, "C 2p": 29, "Cl 3p": 1, "the rest": 3}}, "structure": {"cell": {"a": 7.379, "b": 9.41, "c": 12.332, "beta": 119.47}, "sites": [["C", "4e", 0.1793, 0.1338, 0.4658], ["C", "4e", 0.1855, 0.0511, 0.372], ["C", "4e", 0.2392, 0.0722, 0.5789], ["C", "4e", 0.25, 0.5877, 0.8932], ["C", "4e", 0.3104, 0.5684, 0.103], ["C", "4e", 0.3181, 0.6541, 0.0099], ["H", "4e", 0.2342, 0.1313, 0.6523], ["H", "4e", 0.2555, 0.6478, 0.8202], ["H", "4e", 0.3875, 0.6611, 0.4522], ["H", "4e", 0.438, 0.6616, 0.6066], ["O", "4e", 0.3653, 0.5428, 0.3024], ["O", "4e", 0.4344, 0.7538, 0.7484], ["N", "4e", 0.3733, 0.6213, 0.2236], ["N", "4e", 0.3845, 0.7114, 0.5241], ["Cl", "4e", 0.0981, 0.1916, 0.9393], ["Cl", "4e", 0.1148, 0.1231, 0.2284]], "relaxed_in": "r²SCAN+rVV10", "starting_structure": "a measured one from the Crystallography Open Database"}, "ground_state": {"method": "r²SCAN+rVV10", "program": "our DFT code", "energy_above_hull_meV_per_atom": 400, "magnetic_order": "none"}, "notes_on_the_results": {"notes": ["What a shell has below the lowest energy that is counted, as in the 2s bands of N, O and F, is left out, so its count can be short. That limit may run through a band here, so the marks and centres of H 1s may depend on it.", "The remaining notes are on the crystal's structure and ground state.", "In our tests on crystals of molecules, so narrow a gap in r²SCAN+rVV10 was typically 25 to 40% narrower than HSE06's, which may itself be too narrow."]}, "run_times": {"this_property": ["Our DFT code, r²SCAN+rVV10 single point with density of states (64 atoms, 36 k-points, 288-point k-mesh for the density of states): 2.6 min on 16 vCPUs (Intel Xeon)."]}}